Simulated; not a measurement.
{"formula": "Cu2CdSiTeSe3", "space_group": "Cm", "property": "point defect", "of": {"defect": "Te vacancy"}, "method": {"name": "r²SCAN supercell at one k-point, searched from several starting structures in PBEsol, corrected for its size, and set against HSE06's band edges", "program": "VASP 6.6.1, with our DFT code for the band edges and the permittivity, and pydefect 0.10.1 for the correction", "known_error": "Seven anion vacancies' levels were 0.6 eV from measured ones on average; formation energies were 0.5 eV off for Schottky and Frenkel pairs, nearly all in halides, and a like calculation of neutral oxygen vacancies was 0.8 eV off."}, "notes": ["Charges from +2 to −2 were calculated, in a supercell of 48 atoms whose images lie 10.7 Å apart. There, at one mean-value k-point, away from Γ, VASP relaxed 16 defect structures with PBEsol, and then, with r²SCAN, the best at each charge that the defect held. A relaxation stops, often at its first step in the second functional, once it is predicted to gain under 4 meV more in the first or 8 meV in the second, and that gain is counted. One that runs out of steps may have up to 50 meV left. The size correction (after Kumagai and Oba) uses a static permittivity of 11.2 to 12.0 by axis.", "The remaining notes are on the crystal's structure and ground state.", "r²SCAN puts Cu's and Ag's filled d levels too high, so such a compound's gap is typically 0.6 to 1.1 eV too narrow, and can close."], "caution": "Some of these results are doubtful; see the notes after them.", "values": {"host_band_gap_eV": 1.37, "stable_charges": [2, 0, -1], "transition_levels": [{"charges": "+2/0", "above_valence_band_eV": 0.12, "below_conduction_band_eV": 1.25}, {"charges": "0/-1", "above_valence_band_eV": 1.26, "below_conduction_band_eV": 0.11}], "formation_energy_with_fermi_level_at_valence_band_top_eV": {"+2": 1.63, "+1": 2.15, "0": 1.87, "-1": 3.13, "-2": 4.64}, "formation_energy_with_fermi_level_in_mid_gap_eV": 1.87, "growth_for_these_energies": {"favours_the_defect": "most", "chemical_potentials_from_elements_at_0_K_eV": {"Te": -0.2}, "in_equilibrium_with": ["the phases into which the crystal would decompose, in its place", "solid CdTe from the Materials Project", "solid Cu₄Si from our own calculations", "solid Cu₃SiSe₄ from OQMD", "solid SiSe₂ (structure by analogy)", "solid Cu₂CdSiSe₄ from the Materials Project"]}, "opposite_growth": {"chemical_potentials_from_elements_at_0_K_eV": {"Te": -0.19}, "in_equilibrium_with": ["the phases into which the crystal would decompose, in its place", "solid Cu₄Si from our own calculations", "solid Cu₃SiSe₄ from OQMD", "solid SiSe₂ (structure by analogy)", "solid Cu₇Te₄ from OQMD"], "adds_to_formation_energy_eV": 0.01}, "unpaired_electrons": {"+2": 0, "0": 0, "-1": 1}, "capture_of_a_carrier": {"charge_before": 2, "captures": "electron", "zero_phonon_line_eV": 0.85, "relaxation_energy_eV": 0.58, "mean_phonon_energy_meV": 10, "huang_rhys_factor": 60.5, "classical_barrier_to_nonradiative_capture_eV": 0.03, "emission_peak_if_radiative_eV": null, "emission_width_at_300_K_eV": null}}, "structure": {"cell": {"a": 8.287, "b": 8.237, "c": 6.878, "beta": 126.03}, "sites": [["Cu", "4b", 0, 0.2373, 0], ["Cd", "2a", 0.4943, 0, 0.4776], ["Si", "2a", 0.9767, 0, 0.4798], ["Te", "2a", 0.3524, 0, 0.7599], ["Se", "2a", 0.8913, 0, 0.7448], ["Se", "4b", 0.3576, 0.2779, 0.2237]], "relaxed_in": "r²SCAN", "starting_structure": "a calculated one from the Open Quantum Materials Database"}, "ground_state": {"method": "r²SCAN", "program": "our DFT code", "energy_above_hull_meV_per_atom": 21, "magnetic_order": "none"}, "notes_on_the_results": {"notes": ["Aligned by the mean electrostatic potential, HSE06's valence-band top lies 0.56 eV below r²SCAN's, and its conduction-band bottom 0.12 eV above r²SCAN's, whose gap is 0.69 eV with the supercell's settings. These values leave out spin–orbit coupling, which narrows the ground state's gap by 0.06 eV. Unless it is said below, a deep level stays put while those edges move, so its depth changes by that edge's shift.", "The level (+2/0) takes more than one electron at once (negative U), and there the charge +1 lies 0.40 eV higher.", "At a charge of +2, its nearest Si (at first 2.52 Å away) moves about 0.6 Å outwards, its 2 nearest Cu (at first 2.56 Å away) move about 0.55 Å outwards, and its nearest Cd (at first 2.80 Å away) moves about 0.55 Å outwards. At a charge of 0, one Cd atom nearby moves 1.4 Å towards the site, and then has 1 Si at 2.65 Å, 2 Se at 2.79 Å and 2 Cu at 3.30 Å. At a charge of −1, with one unpaired electron and 36% of the atoms' spin on one Cd and one Si, one Cd atom nearby moves 2.7 Å, into the empty site, and then has 1 Si at 2.66 Å and 2 Cu at 2.70 Å.", "These energies put the crystal 21 meV per atom above its competing phases of other formulas, which is within the functional's error, so it is taken as level with them, which narrows the chemical potentials' range or fixes them.", "At a charge of +2 the defect can capture an electron from the conduction-band bottom, which frees 0.85 eV. The atoms then move, by 4.5 amu^½ Å in mass-weighted distance, and give 0.58 eV to phonons, so the emission peaks at 0.27 eV. Of that relaxation, 0.04 eV is the correction for the cell's size, mostly for the ions' polarisation beyond it. The motion and its forces are only those within the cell. By the forces that set off that motion, the phonons' mean energy is 10 meV, and so the Huang–Rhys factor is 60. That makes the band 0.17 eV wide at half its height in the cold, and 0.41 eV at 300 K. The two states' parabolas cross 0.03 eV up, which is the classical barrier to capture without light. Any error in HSE06's gap passes into these energies. This capture is at the level (+2/+1), 0.53 eV above the valence-band top and 0.85 eV below the conduction-band bottom. That isn't among the levels above, since the state at a charge of +1 misses being stable by 0.40 eV where it comes nearest. In that state, with one unpaired electron and 39% of the atoms' spin on one Si and one Se, one Si atom nearby moves 1.2 Å away from the site, and then has 3 Se at 2.31 to 2.34 Å. Stiff modes rule the phonons' mean energy, so the Huang–Rhys factor is a lower bound. By these energies so much of what the capture frees goes to phonons that it would hardly give light, so its peak and width are only for information. In our tests in GaN, this method's emission peaks were 0.15 to 0.9 eV too low.", "That near the valence-band top, and at so high a charge, (+2/0) may not lie in the gap at all, given the error of the correction for the cell's size.", "At a charge of −2, where it isn't stable, the last carriers may be the band's own, which only so small a cell holds near the defect. The level (+2/0) lies inside r²SCAN's own valence band, and would leave the gap if it moved with that edge to HSE06's. The level (0/−1) lies inside r²SCAN's own conduction band, and would leave the gap if it moved with that edge to HSE06's. The level (0/−1) lies so near the conduction-band bottom that the charge −1 may not be stable. At a charge of −1 it has in effect become Cd on Te's site beside a vacancy of Cd. No barrier to that change was calculated, so a plain vacancy may persist, with other levels. Only the nearest neighbours are listed, so longer bonds may be left out."]}, "run_times": {"this_property": ["Our DFT code, r²SCAN single point (8 atoms, 60 k-points): 6 s on 4 vCPUs (AMD EPYC 9R45).", "Our DFT code, HSE06 single point with band energies (8 atoms, 75 k-points, bands at 3 k-points): 87 s on 16 vCPUs (Intel Xeon 6975P-C).", "Our DFT code, r²SCAN single point with band energies (8 atoms, 5×5×5 k-mesh, bands at 4 k-points): 13 s on 4 vCPUs (Intel Xeon 6975P-C).", "Our DFT code, r²SCAN DFPT Γ-point phonons, permittivity and Born charges with their ground state (8 atoms, 200 k-points, further k-points of its own for the field's response): 3.0 min on 16 vCPUs (AMD EPYC).", "pydefect, finite-size charge corrections, 18 runs: 1 to 3 s each on 4 vCPUs, summing to 39 s.", "Its runs, timed or not, include those on the perfect crystal, and any on an element, but not those behind its hull of competing phases."]}}